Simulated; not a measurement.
{"title": "GaCl(g) → GaCl*, on H-covered InN(0001)-2×2 with N adatoms", "sort": "adsorption of a growth species", "process": "epitaxy on InN from the vapour, or its doping, pretreatment or contamination", "equation": "GaCl(g) → GaCl*", "surface": "H-covered InN(0001)-2×2 with N adatoms: the face that ends in In, with one adatom over a hollow and one rest atom in each 2×2 unit. Each dangling bond bears H. In the equation, * marks a group on the surface.", "molecules": ["gallium monochloride"], "series": [{"series": "adsorption of a growth species, as the crystal changes (reaction: GaCl(g) → GaCl*; face: (0001)-2×2 with N adatoms; cover: H)", "what_changes": "the crystal", "here": "InN"}, {"series": "adsorption of a growth species, as the reaction changes (crystal: InN; face: (0001)-2×2 with N adatoms; cover: H)", "what_changes": "the reaction", "here": "GaCl(g) → GaCl*"}, {"series": "adsorption of a growth species, as the face changes (reaction: GaCl(g) → GaCl*; crystal: InN; cover: H)", "what_changes": "the face", "here": "(0001)-2×2 with N adatoms"}], "method": {"slab": "The slab has 8 atomic layers, and was built at the bulk's r²SCAN+rVV10 lattice constants. Its lowest two layers are held, as is the underside's ending of H on three dangling bonds in four and BF₃ on the fourth. The top's reconstruction and cover were chosen, and weren't tested against others. For this record DFT relaxed all but the 45 held atoms of the slab's 126 (In₄₈B₃N₅₁H₁₅F₉), in a periodic cell of 12.25 by 12.25 Å at 120° (1.30 nm²) that is 27.5 Å high.", "dft": "Plane-wave PAW DFT in our DFT code, with a cutoff of 570 eV (around which the plane waves fade out), a 2×2 mesh of k-points shifted from Γ by 0.5 and 0.5 of a step, Gaussian smearing of 0.02 eV and a dipole correction. Each gas is one molecule in a box, at the same cutoff. Structures were converged on r²SCAN+rVV10's own forces, to 0.03 eV/Å unless a doubt says otherwise, by our optimiser, in which a learned potential only chooses the next point. Each energy is then a single point with a search for lower electronic states, magnetic ones included. The values in HSE06-D3(BJ), rev-vdW-DF2, RPBE and ωB97M-V are such single points on r²SCAN+rVV10's structures, and not those methods' own minima or saddles. RPBE has no dispersion term, so can put a state that dispersion binds, as it does a large adsorbed molecule, far too high.", "search": "Where a state's sites or forms were searched, that was done with the potential PET-MAD (PET-MAD-S 1.6, learned from r²SCAN without spin), with D3(BJ) added. DFT relaxed the lowest few, and its lowest is given, passing over any that were seen to have split or swapped atoms. A lower form may exist."}, "known_errors": ["This sort of step hasn't been checked against measurements. Where 17 of our saddles' energies from the gas were set against experiments, mostly for small molecules on silicon and metals, r²SCAN+rVV10 was off by 0.38 eV on average (70% of their mean size), and too low in 16. On the same structures the error was 0.30 eV (55%) in rev-vdW-DF2, 0.28 eV (51%) in RPBE.", "On our structures, mostly of non-metals, VASP's single points repeated 133 of r²SCAN+rVV10's barriers to 0.008 eV on average (1% of their mean size), and 159 reaction energies to 0.012 eV (1%). A finer k-mesh moved such values by under 0.01 eV on average (under 1%), and by 0.17 eV at most.", "Energies are electronic ones, extrapolated to no smearing, with no zero-point, thermal or entropy terms and no spin–orbit coupling. They hold for this slab and coverage, and the slab's size wasn't varied for this case."], "doubts": ["Some of these results are doubtful; see the notes after them."], "values": [{"quantity": "adsorption energy", "definition": "The energy with the molecule in the lowest place that was found, less that of the surface and the molecule apart, so it's negative where it binds. No path from the gas was calculated. Forms in which it takes a covering atom from the surface, which can lie lower, were passed over.", "eV": {"r²SCAN+rVV10": -1.88, "HSE06-D3(BJ)": -1.99, "rev-vdW-DF2": -1.41, "RPBE": -0.99}, "agreement": "The slab's 3 methods with dispersion agree on the sign, and span 0.58 eV, or 31% of r²SCAN+rVV10's value. RPBE, without dispersion, has the same sign as r²SCAN+rVV10."}], "states": {"about": "All of these are r²SCAN+rVV10's, unless a key names another method. An atom's number is its place in the cell, and a bonded neighbour is any atom within about 1.3 times the sum of the covalent radii, which at a saddle can be a mere contact. A slab's gap and edges are those of the whole thin slab at its k-points, surface states and underside included, so they aren't the material's own. Those points omit Γ, so they can overstate even the slab's gap, and serve only to compare states. Where a molecule has no bound empty level, its LUMO is a state of its box. The dipole is the whole cell's, and is positive where its positive end is on top.", "each": [{"state": "the surface", "formula": "In₄₈B₃N₅₁H₁₅F₉", "forms_relaxed_by_dft": 1, "gap_eV": {"r²SCAN+rVV10": 1.17, "HSE06-D3(BJ)": 1.77}, "band_edges_from_the_vacuum_eV": {"r²SCAN+rVV10": {"highest_filled": -5.23, "lowest_empty": -4.07}, "HSE06-D3(BJ)": {"highest_filled": -5.6, "lowest_empty": -3.83}}, "dipole_e_Å": 1.78}, {"state": "GaCl in the gas", "formula": "GaCl", "bonded_neighbours_Å": {"Ga1": "Cl2 2.20", "Cl2": "Ga1 2.20"}, "bader_charges_e": {"Ga1": 0.65, "Cl2": -0.65}, "homo_lumo_gap_eV": {"r²SCAN+rVV10": 4.64, "HSE06-D3(BJ)": 5.15}}, {"state": "GaCl on the surface", "formula": "GaIn₄₈B₃N₅₁H₁₅ClF₉", "forms_relaxed_by_dft": 5, "bonded_neighbours_Å": {"Ga127": "N119 1.90, Cl128 2.16, In7 2.59", "Cl128": "Ga127 2.16"}, "bader_charges_e": {"Ga127": 0.91, "Cl128": -0.61}, "gap_eV": {"r²SCAN+rVV10": 1.22, "HSE06-D3(BJ)": 1.77}, "band_edges_from_the_vacuum_eV": {"r²SCAN+rVV10": {"highest_filled": -5.93, "lowest_empty": -4.71}, "HSE06-D3(BJ)": {"highest_filled": -6.28, "lowest_empty": -4.51}}, "dipole_e_Å": 1.28, "positions_Å": "In7 0.93 5.31 17.36; N119 3.82 5.31 18.92; Ga127 2.08 5.30 19.68; Cl128 2.11 5.27 21.84"}]}, "notes_on_the_results": {"doubts": ["With the molecule on it, the slab's own In7–N119 parted, so the adsorption energy includes that opening."]}, "run_times": ["relaxations with the learned potential PET-MAD and D3(BJ) (128 atoms): 339 s on 8 vCPUs (AMD EPYC).", "r²SCAN+rVV10 relaxation in our DFT code, with the learned potential PET-MAD choosing the steps, 6 runs (126 to 128 atoms): 81 to 300 s each on 16 vCPUs (AMD EPYC, Intel Xeon).", "r²SCAN+rVV10 single point in our DFT code, with a search for lower electronic states, 6 runs (126 to 128 atoms): 223 to 458 s each on 16 vCPUs (AMD EPYC, Intel Xeon, Intel Xeon 6975P-C).", "rev-vdW-DF2 single point in our DFT code, with a search for lower electronic states, 2 runs (126 to 128 atoms): 277 to 282 s each on 16 vCPUs (Intel Xeon, Intel Xeon 6975P-C).", "RPBE single point in our DFT code, with a search for lower electronic states, 2 runs (126 to 128 atoms): 134 to 537 s each on 16 vCPUs (AMD EPYC, Intel Xeon).", "HSE06-D3(BJ) single point in our DFT code, with a search for lower electronic states (126 atoms): 34 s on one H100.", "r²SCAN+rVV10 relaxation of a molecule in our DFT code, with the learned potential PET-MAD choosing the steps (2 atoms): 22 s on 8 vCPUs (AMD EPYC).", "r²SCAN+rVV10 single point of a molecule in our DFT code, with a search for lower electronic states (2 atoms): 35 s on 8 vCPUs (AMD EPYC).", "rev-vdW-DF2 single point of a molecule in our DFT code, with a search for lower electronic states (2 atoms): 21 s on 8 vCPUs (AMD EPYC).", "RPBE single point of a molecule in our DFT code, with a search for lower electronic states (2 atoms): 11 s on 8 vCPUs (AMD EPYC).", "HSE06-D3(BJ) single point of a molecule in our DFT code, with a search for lower electronic states (2 atoms): 19 s on 8 vCPUs (AMD EPYC).", "ωB97M-V single point of a molecule in our DFT code, with a search for lower electronic states (2 atoms): 43 s on 8 vCPUs (AMD EPYC).", "HSE06-D3(BJ) single point in our DFT code, with a search for lower electronic states (128 atoms): 1,484 s on 16 vCPUs (Intel Xeon).", "a run of our DFT code that needed more memory (128 atoms): 1,858 s on 16 vCPUs (AMD EPYC).", "ωB97M-V single point in our DFT code, with a search for lower electronic states (128 atoms): 3,055 s on 32 vCPUs (Intel Xeon)."]}